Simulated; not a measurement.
{"material": "amorphous C₅₆H₂₈Si₁₁O₅ at 1.690 g/cm³", "family": "covalent amorphous films", "design": {"base": "C", "second": "O", "second_percent": 5, "third": "H", "third_percent": 28, "fourth": "Si", "fourth_percent": 11, "packing": 65}, "nominal_atomic_percent": {"C": 56.0, "H": 28.0, "O": 5.0, "Si": 11.0}, "method": "One cell of this glass, which learned potentials quenched from the melt and DFT then relaxed. One cell's values scatter about the glass's. Springs hindered gas molecules from forming while it was hot, and O from bonding to C or H. The density is an input. So fast a quench leaves far more dangling bonds than a real film has, and the composition may really crystallise or unmix. VASP then calculated the cells in r²SCAN+rVV10 at one k-point, without spin. A cell counts as relaxed if no force is over 0.15 eV/Å. A learned potential proposes how the ions follow a strain or a field, and directions in which it slides are pinned. That can leave one cell's modulus a fifth too high. The moduli are Voigt's averages, an upper bound. Neighbours are counted within 0.4 Å of the sum of their covalent radii but not across four-membered rings, and their means are over the atoms other than hydrogen. The mean bond length averages each kind of bond's median, and leaves out bonds to hydrogen. The formation energy is from the elements' crystals and molecules, whose runs had their own cutoff and k-meshes, with no correction. The electrons' responses are plain r²SCAN's. The spectrum is of independent electrons on a finer mesh, with the empty bands raised by HSE06's shift. The index is at 633 nm, from ε∞ in a finite field, with that spectrum's dispersion. A defect's absorption can pull a cell's index below √ε∞.", "check_against_measurements": {"summary": "Against measurements on deposited films, at their measured densities, this method's mean error, and its root-mean-square error in a change, were: Young's modulus 15% high and 31% (9 cases, and 4 with no value); index 31% high and 76% (10 cases, and 7 with no value); dielectric constant κ 4% low and 23% (13 cases, and 1 with no value). Over amorphous materials of all sorts, they were 1% high and 2% for 50 bond lengths, and 1% high and 13% for 53 coordination numbers. The index did no better than predicting no change. No formation energy or thermal conductivity was compared.", "properties": {"Young's modulus": {"bar": "missed, with an error in a change of 31%, against a bar of 22% and 143% for predicting no change", "least_change_taken_as_resolved": "37%"}, "dielectric constant κ": {"bar": "missed, with an error in a change of 23%, against a bar of 15% and 40% for predicting no change", "least_change_taken_as_resolved": "27%"}, "mean bond length": {"bar": "missed, with an error in a change of 2.7% among films, against a bar of 2% and 22% for predicting no change", "least_change_taken_as_resolved": "4%"}, "mean coordination number": {"bar": "missed, with an error in a change of 13% (15% among films), against a bar of 10% and 69% for predicting no change", "least_change_taken_as_resolved": "17%"}}, "failed": {"refractive index": "an error in a change of 76%, against a bar of 3.5% and 18% for predicting no change"}}, "atoms_in_the_cell": {"C": 68, "H": 34, "O": 6, "Si": 13}, "density_g_per_cm3": 1.69, "youngs_modulus_gpa": 65.312, "mean_coordination": 3.218, "mean_bond_length_angstrom": 1.593, "formation_energy_ev_per_atom": 0.04, "pressure_gpa": -0.263, "bulk_modulus_gpa": 46.935, "shear_modulus_gpa": 25.752, "hse06_gap_between_levels_at_gamma_ev": 0.489, "failures": ["It gave no response to a field. Its Born charges missed their sum rule by over 0.1 e an atom, as a stalled run's can, and it is left out."], "structure_from_the_learned_potential": {"cubic_cell_side_angstrom": 10.884, "positions_angstrom": {"C": [[9.673, 10.26, 0.318], [5.59, 0.786, 0.947], [6.962, 10.126, 4.881], [8.32, 9.207, 9.394], [6.405, 2.426, 5.289], [9.124, 3.438, 7.124], [3.547, 6.32, 2.622], [0.886, 0.961, 7.208], [3.784, 8.161, 4.251], [5.982, 1.206, 10.537], [7.957, 7.698, 1.877], [8.038, 8.355, 5.824], [1.567, 3.69, 7.82], [6.072, 3.69, 4.844], [8.55, 4.375, 10.772], [2.242, 5.278, 0.322], [8.663, 1.333, 5.806], [4.258, 5.375, 9.917], [1.608, 4.649, 10.149], [4.595, 10.387, 3.37], [5.522, 5.935, 9.695], [5.617, 4.874, 7.534], [4.34, 4.289, 7.705], [6.139, 6.675, 10.729], [4.891, 9.156, 4.032], [3.627, 4.634, 8.893], [7.76, 1.735, 8.157], [2.536, 2.729, 7.182], [2.259, 1.359, 7.291], [8.736, 9.202, 10.786], [1.126, 8.915, 0.834], [3.604, 5.631, 0.262], [6.171, 8.995, 4.632], [2.934, 1.134, 2.013], [0.079, 0.032, 7.915], [7.011, 4.605, 4.37], [8.493, 10.316, 8.462], [9.641, 3.941, 0.913], [9.616, 10.62, 7.551], [8.109, 9.784, 5.71], [8.905, 10.786, 6.254], [7.98, 8.217, 0.537], [6.943, 7.857, 5.112], [6.714, 0.437, 4.295], [6.858, 6.683, 2.206], [7.517, 1.615, 4.753], [6.173, 5.683, 8.474], [7.37, 8.234, 9.189], [4.359, 6.164, 1.382], [7.647, 2.594, 9.301], [8.495, 2.197, 7.053], [9.662, 5.153, 0.428], [3.0, 7.767, 2.923], [7.147, 7.595, 10.432], [8.954, 7.952, 2.74], [0.379, 10.107, 0.186], [5.941, 1.269, 2.175], [2.724, 10.059, 9.199], [9.173, 4.174, 8.309], [3.205, 10.629, 2.704], [2.278, 4.317, 8.988], [5.698, 6.534, 1.203], [6.865, 2.241, 10.419], [2.009, 7.457, 6.706], [7.414, 0.309, 8.399], [8.477, 3.742, 9.423], [3.76, 3.385, 6.786], [5.658, 0.48, 3.32]], "H": [[1.507, 6.736, 6.059], [1.653, 5.481, 1.203], [2.18, 0.988, 1.232], [1.277, 4.483, 7.119], [9.586, 1.68, 5.33], [5.028, 10.745, 0.992], [1.938, 7.644, 3.18], [3.779, 1.534, 1.464], [0.531, 8.498, 1.648], [9.67, 3.794, 6.257], [6.231, 4.609, 6.692], [9.763, 5.084, 8.356], [9.73, 8.651, 2.478], [7.967, 2.145, 3.917], [2.75, 6.923, 7.3], [8.802, 7.744, 6.287], [7.027, 2.822, 0.43], [1.223, 8.094, 0.11], [9.591, 2.68, 3.212], [6.619, 2.109, 2.276], [5.717, 1.922, 5.956], [1.266, 7.875, 7.386], [9.46, 0.222, 10.522], [2.719, 5.622, 2.596], [0.662, 3.192, 8.157], [6.824, 8.093, 8.271], [7.576, 4.611, 0.312], [0.322, 1.579, 6.515], [8.037, 4.257, 4.276], [0.571, 4.382, 10.222], [10.149, 6.114, 0.467], [9.024, 7.514, 3.721], [7.173, 6.052, 8.315], [7.372, 5.715, 2.048]], "O": [[1.059, 3.232, 2.492], [1.533, 9.664, 5.044], [3.377, 3.354, 3.852], [1.641, 1.393, 4.356], [3.709, 9.82, 6.553], [0.26, 10.584, 2.97]], "Si": [[2.274, 2.389, 3.22], [3.542, 0.024, 7.779], [2.919, 9.112, 1.552], [4.019, 9.461, 10.258], [10.593, 0.341, 1.561], [4.238, 4.006, 5.105], [5.658, 0.046, 9.11], [6.549, 6.347, 4.073], [2.778, 8.794, 5.69], [1.028, 10.352, 9.415], [1.646, 10.72, 3.842], [4.317, 6.296, 4.328], [10.451, 2.709, 2.022]]}}, "structure_relaxed_by_dft": {"cubic_cell_side_angstrom": 10.884, "positions_angstrom": {"C": [[9.617, 10.328, 0.345], [5.665, 0.749, 0.988], [6.891, 10.113, 4.937], [8.351, 9.177, 9.434], [6.441, 2.384, 5.26], [9.176, 3.409, 7.077], [3.531, 6.294, 2.627], [0.867, 0.988, 7.226], [3.721, 8.141, 4.248], [6.046, 1.179, 10.558], [7.949, 7.718, 1.946], [7.975, 8.345, 5.868], [1.602, 3.718, 7.797], [6.1, 3.666, 4.835], [8.577, 4.342, 10.735], [2.222, 5.463, 0.25], [8.71, 1.299, 5.743], [4.288, 5.381, 9.928], [1.589, 4.845, 10.056], [4.556, 10.381, 3.383], [5.59, 5.881, 9.739], [5.693, 4.805, 7.574], [4.391, 4.273, 7.719], [6.187, 6.644, 10.769], [4.831, 9.147, 4.055], [3.664, 4.648, 8.899], [7.799, 1.696, 8.106], [2.566, 2.74, 7.188], [2.27, 1.382, 7.271], [8.694, 9.248, 10.841], [1.041, 8.943, 0.838], [3.602, 5.712, 0.239], [6.098, 8.974, 4.674], [2.912, 1.109, 1.967], [0.061, 0.044, 7.905], [7.026, 4.584, 4.354], [8.497, 10.26, 8.463], [9.709, 3.992, 0.869], [9.591, 10.574, 7.535], [8.017, 9.772, 5.769], [8.868, 10.77, 6.266], [7.965, 8.246, 0.605], [6.878, 7.839, 5.145], [6.683, 0.412, 4.303], [6.866, 6.676, 2.249], [7.558, 1.571, 4.706], [6.261, 5.583, 8.545], [7.462, 8.148, 9.219], [4.369, 6.181, 1.397], [7.727, 2.525, 9.271], [8.526, 2.173, 6.992], [9.66, 5.198, 0.358], [2.952, 7.731, 2.911], [7.194, 7.562, 10.484], [8.934, 7.964, 2.832], [0.321, 10.164, 0.181], [5.868, 1.311, 2.204], [2.723, 10.178, 9.23], [9.22, 4.135, 8.267], [3.178, 10.61, 2.681], [2.292, 4.396, 8.957], [5.707, 6.527, 1.243], [7.017, 2.122, 10.447], [1.904, 7.464, 6.707], [7.419, 0.255, 8.359], [8.532, 3.686, 9.387], [3.812, 3.373, 6.784], [5.606, 0.486, 3.355]], "H": [[1.369, 6.762, 6.057], [1.611, 5.722, 1.107], [2.086, 0.965, 1.256], [1.306, 4.496, 7.072], [9.647, 1.614, 5.26], [5.225, 10.635, 1.041], [1.883, 7.598, 3.161], [3.727, 1.459, 1.339], [0.436, 8.559, 1.665], [9.722, 3.771, 6.208], [6.32, 4.509, 6.753], [9.796, 5.057, 8.319], [9.732, 8.653, 2.597], [7.984, 2.081, 3.84], [2.631, 6.897, 7.297], [8.764, 7.74, 6.302], [7.359, 2.569, 0.491], [1.095, 8.107, 0.122], [9.638, 2.807, 3.246], [6.36, 2.274, 2.326], [5.791, 1.889, 5.983], [1.173, 7.906, 7.394], [9.393, 0.294, 10.55], [2.716, 5.576, 2.564], [0.694, 3.225, 8.149], [6.939, 7.969, 8.29], [7.585, 4.505, 0.273], [0.323, 1.591, 6.5], [8.047, 4.235, 4.163], [0.529, 4.661, 10.09], [10.086, 6.191, 0.316], [8.961, 7.524, 3.818], [7.286, 5.9, 8.423], [7.4, 5.721, 2.055]], "O": [[1.119, 3.274, 2.49], [1.502, 9.705, 5.045], [3.441, 3.342, 3.841], [1.672, 1.428, 4.338], [3.67, 9.764, 6.586], [0.245, 10.647, 2.96]], "Si": [[2.331, 2.397, 3.182], [3.546, 0.046, 7.751], [2.834, 9.096, 1.553], [3.988, 9.547, 10.296], [10.552, 0.419, 1.57], [4.261, 4.005, 5.116], [5.665, 0.07, 9.085], [6.516, 6.343, 4.092], [2.713, 8.782, 5.692], [0.988, 10.398, 9.41], [1.634, 10.751, 3.833], [4.281, 6.273, 4.345], [10.488, 2.795, 2.028]]}}, "run_times": ["melt and quenches on learned NEPs in LAMMPS, and an anneal on PET-MAD-S 1.6, 6 runs (120 to 123 atoms): 3,406 to 7,183 s each on 4 vCPUs (AMD EPYC, Intel Xeon).", "r²SCAN+rVV10 relaxation in VASP, 5 runs (120 to 123 atoms): 306 to 1,178 s each on 16 vCPUs (AMD EPYC, Intel Xeon).", "r²SCAN response to a field in VASP, 4 runs (121 to 123 atoms): 1,753 to 2,627 s each on 16 vCPUs (AMD EPYC).", "a step, with no result, 4 runs: 9,788 to 16,373 s each on 16 vCPUs (AMD EPYC).", "r²SCAN+rVV10 elastic constants in VASP, 5 runs (120 to 123 atoms): 769 to 1,408 s each on 16 vCPUs (AMD EPYC, Intel Xeon).", "HSE06 levels in VASP, 4 runs (121 to 123 atoms): 82 to 134 s each on 16 vCPUs (AMD EPYC, Intel Xeon).", "r²SCAN optical spectrum in VASP, 4 runs (121 to 123 atoms): 475 to 748 s each on 16 vCPUs (AMD EPYC, Intel Xeon).", "r²SCAN+rVV10 force constants in VASP, with no result: 473 s on 16 vCPUs (Intel Xeon).", "r²SCAN+rVV10 force constants in VASP (123 atoms): 796 s on 16 vCPUs (AMD EPYC)."]}